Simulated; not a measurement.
{"formula": "Rb4SiS4", "space_group": "P4_2/nmc", "property": "spin–orbit splittings at the band edges", "method": {"name": "r²SCAN with spin–orbit coupling", "program": "dft", "known_error": "In our tests on 11 semiconductors with no atom heavier than tellurium, r²SCAN's split-off energies were typically 5% under the measured ones (in Carrier and Wei, arXiv:cond-mat/0403409), while its gaps are usually too narrow, and its spin splittings have had only one test against measurement (Sakano et al., arXiv:1205.3005)."}, "notes": ["The bands, and so the gap, were made self-consistent with spin–orbit coupling, with no atom moved.", "The crystal has an inversion, which with time reversal keeps every level twofold, so no band's spins are split.", "The remaining notes are on the crystal's structure and ground state.", "The gap in r²SCAN+rVV10 is typically 20 to 30% too narrow, by our tests."], "caution": "The crystal's structure or ground state is in some doubt; see the notes after the results.", "structure": {"origin_choice": 2, "cell": {"a": 9.015, "c": 6.859}, "sites": [["Rb", "8g", 0.25, 0.0285, 0.5992], ["Si", "2a", 0.75, 0.25, 0.75], ["S", "8g", 0.25, 0.552, 0.0767]], "relaxed_in": "r²SCAN+rVV10", "starting_structure": "a calculated one from the Alexandria database"}, "values": {"r²SCAN_gap_without_the_coupling_eV": 3.31, "r²SCAN_gap_with_the_coupling_eV": 3.29, "valence_top_at": "Γ", "conduction_bottom_at": "Γ", "valence_spin_splitting_meV": 0, "valence_spin_splitting_coefficient_α_eV_Å": 0, "conduction_spin_splitting_meV": 0, "conduction_spin_splitting_coefficient_α_eV_Å": 0}, "ground_state": {"method": "r²SCAN+rVV10", "program": "dft", "energy_above_hull_meV_per_atom": 20, "magnetic_order": "none"}, "notes_on_the_results": {"notes": ["Without the coupling, neither edge is a threefold level that lies clear of the other bands, so no split-off energy is given.", "The remaining notes are on the crystal's structure and ground state.", "The crystal lies 20 meV per atom above another structure of this formula, one built by analogy with a form of Rb₄SnS₄, in space group P-43n."]}, "run_times": {"this_property": ["r²SCAN single point, 2 runs (18 atoms): 9 s (16 k-points) and 17 s (72 k-points) on 4 vCPUs (Intel Xeon).", "r²SCAN single point with band energies (18 atoms, 16 k-points, bands at 27 k-points): 7 s on 16 vCPUs (Intel Xeon).", "r²SCAN single point with band energies (18 atoms, 16 k-points, bands at 3 k-points): 13 s on 4 vCPUs (Intel Xeon).", "r²SCAN+SOC single point with band energies (18 atoms, 16 k-points, with a search for the band edges over many further k-points): 16 s on 16 vCPUs (Intel Xeon).", "Together these used 8.7 vCPU-minutes."]}}